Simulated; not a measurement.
{"material": "amorphous Ga₂Zn₂O₅ on monolayer MoS₂", "family": "amorphous insulators on monolayer channels", "design": {"channel": "MoS2", "host": "Ga", "guest": "Zn", "share": 0.5, "nitrogen": 0}, "what": "one periodic stack of amorphous Ga₂Zn₂O₅ and monolayer MoS₂, with two interfaces", "formula": "Ga32Mo12Zn32H8O84S24", "method": "A stack is periodic, with one perfect trigonal prismatic sheet of 12 formula units between the two faces of a film of the insulator. The film was melted and quenched alone by the learned potential PET-MAD, with every mass set to 25 u, and four hydrogens on each face, which extra anions balance (two H₂O in an oxide). Restraints kept it within 21 Å, the anions apart, and each hydrogen on an anion near its face. That potential, with D3's dispersion, laid the sheet on the film and set the stack's height. Then r²SCAN+rVV10 relaxed its atoms for up to about eight steps at Γ, and r²SCAN at one other k-point lined up the sheet and the film's middle by the potentials at their atoms. The insulator's edges are medians over 6 cells of the glass alone, which PET-MAD quenched and r²SCAN relaxed. They are from PBE0 with 1/ε∞ of exact exchange, in one snapshot of PET-MAD's zero-point and 300 K vibrations. The sheet is cut from the 2H crystal, as r²SCAN+rVV10 relaxes that. Its edges are the free sheet's in HSE06, each moved as spin–orbit coupling moves r²SCAN's. The code is our DFT code, but for the crystal, the spin–orbit shifts and the glass's ε∞, which are VASP's.", "check_against_measurements": {"summary": "This method failed its check, against 20 barriers for holes by photoemission on MoS₂ and WS₂ of one or more layers. A change of insulator was 1.31 eV off (root mean square), where 0.5 was allowed and predicting no change gives 1.28. The values were 1.0 eV off, and the worst, one each of TiO₂ and ZnO, 2.5 eV. Three changes of channel on silica were 0.95 eV off, against 0.57. Six conduction edges by internal photoemission were from 0.4 eV too low to 1.4 eV too high. These figures are from before hydrogen was tethered to the anions in the melt. The channel's gap, which the barrier for electrons subtracts, is unchecked, as are the density, the permittivity and the bonds.", "properties": {}}, "caveats": ["The barriers rest on the dipoles of the film's faces, which the potential and the assumed amount of hydrogen set, and the standard errors leave that out. The potential feels no long-range field, and nothing keeps a film unpolarised. So a stack's barriers are for the film's middle, between faces whose own can differ by 2 eV. An insulator that is grown on a sheet may meet it quite differently, and its screening of the sheet's gap isn't included.", "A stack has a gap if r²SCAN gives it over 0.3 eV at its one k-point. The others are averaged in, and the mean is unsound if they are the majority.", "By our own rule, a cell is partly crystallised if its cations' strongest Bragg peak is over half a perfect crystal's. Glassy ones have 0.15 to 0.4 of it, and some lie between.", "The hybrid's gaps of these glasses can miss those of real films by about 2 eV either way. Silica's is 9.9 eV against a measured 8.9 (Afanas'ev and Stesmans, 2000).", "The quick quench leaves defects in some films, such as molecules of water, or silicon with under four anions."], "against_photoemission": "This very pair wasn't compared. In the check's ZnO on multilayer MoS₂, the barrier for holes is 2.50 eV below one group's measured value. This design may miss by another amount.", "this_stack": {"electron_barrier_ev": 1.251, "hole_barrier_ev": 0.52, "r2scan_gap_at_one_k_point_ev": 1.535}, "mean_of_all_stacks": {"electron_barrier_ev": 0.514, "hole_barrier_ev": 1.256, "percent_with_a_gap": 100.0}, "partly_crystallised": false, "strongest_bragg_peak_of_the_cations": 0.234, "closest_pair_across_without_hydrogen": {"atoms": "S–Zn", "angstrom": 2.48}, "hydrogens_on_no_anion": 0, "oxygens_with_two_or_more_hydrogens": 0, "quench_ps": 15.6, "structure_from_learned_potential": {"lattice_angstrom": [[11.0, 0.0, 0.0], [-5.5, 9.526, 0.0], [0.0, 0.0, 26.402]], "sites_fractional": [["Mo", 0.1446, 0.6785, 0.0464], ["S", 0.8114, 0.3448, 0.9877], ["S", 0.8111, 0.3464, 0.1058], ["Mo", 0.3105, 0.0092, 0.046], ["S", 0.9775, 0.6782, 0.9875], ["S", 0.9773, 0.6778, 0.1055], ["Mo", 0.1449, 0.1791, 0.0467], ["S", 0.812, 0.8458, 0.9868], ["S", 0.8084, 0.844, 0.1043], ["Mo", 0.3115, 0.5121, 0.0456], ["S", 0.9773, 0.1813, 0.9886], ["S", 0.9774, 0.178, 0.1056], ["Mo", 0.477, 0.8448, 0.0455], ["S", 0.1431, 0.5112, 0.9876], ["S", 0.1462, 0.5129, 0.1053], ["Mo", 0.4771, 0.3457, 0.0453], ["S", 0.1457, 0.0101, 0.9887], ["S", 0.1439, 0.0112, 0.1054], ["Mo", 0.6437, 0.6778, 0.0449], ["S", 0.3105, 0.3443, 0.9866], ["S", 0.3122, 0.3472, 0.1047], ["Mo", 0.8104, 0.0117, 0.0461], ["S", 0.4771, 0.6789, 0.9861], ["S", 0.4784, 0.6793, 0.1041], ["Mo", 0.6442, 0.1784, 0.0466], ["S", 0.3103, 0.844, 0.9868], ["S", 0.3118, 0.8445, 0.105], ["Mo", 0.8111, 0.5114, 0.0462], ["S", 0.4777, 0.1774, 0.987], ["S", 0.4719, 0.178, 0.1039], ["Mo", 0.9765, 0.8434, 0.0467], ["S", 0.6451, 0.5105, 0.9864], ["S", 0.6434, 0.512, 0.1042], ["Mo", 0.9775, 0.346, 0.0472], ["S", 0.6444, 0.0126, 0.987], ["S", 0.6435, 0.0103, 0.1051], ["O", 0.569, 0.4958, 0.6519], ["Zn", 0.4771, 0.4463, 0.2409], ["Zn", 0.0485, 0.2049, 0.8392], ["O", 0.7121, 0.1556, 0.3985], ["Ga", 0.3572, 0.143, 0.4793], ["Ga", 0.3956, 0.9681, 0.6063], ["O", 0.7776, 0.6047, 0.3625], ["O", 0.4677, 0.6059, 0.8345], ["O", 0.8033, 0.3525, 0.2948], ["Zn", 0.2298, 0.9683, 0.3833], ["Ga", 0.0712, 0.6334, 0.4572], ["Zn", 0.9997, 0.3929, 0.5379], ["Zn", 0.8715, 0.3658, 0.8472], ["O", 0.1229, 0.097, 0.8019], ["Ga", 0.58, 0.5088, 0.7184], ["Ga", 0.7763, 0.7154, 0.2492], ["O", 0.4381, 0.1046, 0.7748], ["O", 0.8895, 0.8463, 0.2048], ["Ga", 0.8026, 0.4002, 0.7304], ["O", 0.9171, 0.4862, 0.4224], ["Zn", 0.8944, 0.5561, 0.3149], ["O", 0.5089, 0.1061, 0.2976], ["Zn", 0.2869, 0.3936, 0.5726], ["Ga", 0.8444, 0.5683, 0.6191], ["O", 0.6791, 0.5249, 0.2316], ["O", 0.6667, 0.2681, 0.8468], ["Ga", 0.7472, 0.4844, 0.4196], ["Zn", 0.5946, 0.6182, 0.593], ["O", 0.9564, 0.3202, 0.6085], ["Zn", 0.6809, 0.3844, 0.5234], ["O", 0.2311, 0.8624, 0.7147], ["O", 0.5551, 0.7602, 0.5619], ["O", 0.8723, 0.5547, 0.6879], ["O", 0.21, 0.9402, 0.595], ["Zn", 0.9851, 0.8757, 0.4703], ["O", 0.2472, 0.6612, 0.7975], ["O", 0.0153, 0.0351, 0.6224], ["Zn", 0.3047, 0.1034, 0.8212], ["O", 0.328, 0.829, 0.5496], ["O", 0.4423, 0.4094, 0.318], ["O", 0.8023, 0.8643, 0.469], ["Zn", 0.3757, 0.1475, 0.1995], ["Ga", 0.044, 0.7128, 0.7127], ["Zn", 0.7564, 0.2494, 0.6248], ["O", 0.4145, 0.5772, 0.2228], ["O", 0.1596, 0.0615, 0.4826], ["O", 0.9991, 0.5499, 0.8733], ["Zn", 0.3403, 0.7632, 0.7059], ["Zn", 0.0616, 0.8861, 0.2282], ["O", 0.6021, 0.9747, 0.4877], ["Zn", 0.3974, 0.2841, 0.3796], ["O", 0.033, 0.6337, 0.6066], ["Ga", 0.6861, 0.8487, 0.7293], ["Ga", 0.3533, 0.4226, 0.8107], ["Ga", 0.3562, 0.9375, 0.2763], ["Ga", 0.1508, 0.2255, 0.4707], ["O", 0.5334, 0.8568, 0.3943], ["Zn", 0.2338, 0.2444, 0.2918], ["O", 0.7128, 0.3914, 0.5965], ["O", 0.2534, 0.8536, 0.3308], ["O", 0.4061, 0.123, 0.6502], ["Zn", 0.8757, 0.2793, 0.4386], ["O", 0.5148, 0.9082, 0.8523], ["Ga", 0.2102, 0.6737, 0.3472], ["Zn", 0.4972, 0.3231, 0.6099], ["O", 0.5953, 0.341, 0.3867], ["Zn", 0.0192, 0.124, 0.366], ["O", 0.8959, 0.8617, 0.8093], ["O", 0.1953, 0.1037, 0.7081], ["Ga", 0.5481, 0.0109, 0.4257], ["Zn", 0.9023, 0.2057, 0.721], ["O", 0.0339, 0.7463, 0.5004], ["Ga", 0.1278, 0.4834, 0.7622], ["O", 0.3961, 0.0458, 0.4288], ["Zn", 0.4612, 0.6945, 0.2838], ["Ga", 0.198, 0.0754, 0.6319], ["O", 0.7556, 0.236, 0.6975], ["Zn", 0.5003, 0.5051, 0.479], ["O", 0.3911, 0.4197, 0.7406], ["Ga", 0.009, 0.9831, 0.7473], ["O", 0.1854, 0.9111, 0.8547], ["Zn", 0.6358, 0.1306, 0.5273], ["O", 0.144, 0.5956, 0.7033], ["Zn", 0.9931, 0.3585, 0.3028], ["O", 0.1043, 0.3316, 0.7136], ["O", 0.1312, 0.5747, 0.5142], ["Ga", 0.3449, 0.0531, 0.7155], ["O", 0.9415, 0.7479, 0.2889], ["Ga", 0.404, 0.6711, 0.4126], ["Ga", 0.6968, 0.8898, 0.5153], ["O", 0.0436, 0.8217, 0.4042], ["Ga", 0.8752, 0.8609, 0.6408], ["O", 0.2164, 0.13, 0.355], ["Ga", 0.1353, 0.7639, 0.5575], ["O", 0.5788, 0.1999, 0.2066], ["Zn", 0.1235, 0.7173, 0.8312], ["O", 0.0589, 0.2377, 0.3054], ["O", 0.8105, 0.2996, 0.5069], ["Ga", 0.2447, 0.2972, 0.698], ["O", 0.4418, 0.8439, 0.2488], ["O", 0.7042, 0.8496, 0.6595], ["O", 0.3191, 0.2649, 0.227], ["O", 0.0239, 0.2286, 0.427], ["O", 0.7854, 0.9989, 0.571], ["O", 0.8758, 0.1921, 0.855], ["O", 0.2794, 0.2744, 0.6304], ["O", 0.5571, 0.6267, 0.4054], ["Ga", 0.6134, 0.9074, 0.6129], ["O", 0.1757, 0.3892, 0.8149], ["O", 0.3963, 0.6122, 0.48], ["O", 0.9729, 0.6683, 0.7793], ["O", 0.9314, 0.3886, 0.7738], ["Zn", 0.1089, 0.51, 0.6347], ["O", 0.0228, 0.0637, 0.8964], ["O", 0.689, 0.6843, 0.7467], ["O", 0.5099, 0.8063, 0.7478], ["O", 0.6901, 0.5668, 0.8449], ["O", 0.4779, 0.4463, 0.5538], ["O", 0.6439, 0.7064, 0.2949], ["O", 0.4917, 0.1949, 0.528], ["Ga", 0.6012, 0.3818, 0.8275], ["O", 0.8688, 0.9311, 0.361], ["Zn", 0.7105, 0.3754, 0.2382], ["O", 0.5985, 0.0728, 0.597], ["O", 0.4427, 0.8573, 0.6466], ["O", 0.3447, 0.6218, 0.3427], ["Ga", 0.5892, 0.567, 0.3453], ["Zn", 0.9699, 0.1555, 0.5832], ["Ga", 0.8109, 0.6732, 0.7952], ["Ga", 0.4374, 0.7564, 0.8134], ["Zn", 0.5597, 0.0777, 0.8257], ["O", 0.9654, 0.8399, 0.6992], ["Ga", 0.3367, 0.6655, 0.5381], ["Ga", 0.0403, 0.9431, 0.8529], ["O", 0.0642, 0.5533, 0.3089], ["O", 0.6534, 0.4155, 0.7566], ["O", 0.349, 0.3067, 0.4524], ["Ga", 0.9219, 0.8016, 0.3546], ["O", 0.4098, 0.3068, 0.8397], ["O", 0.2766, 0.5524, 0.596], ["O", 0.6876, 0.5192, 0.4784], ["O", 0.8077, 0.7073, 0.5992], ["Zn", 0.705, 0.8479, 0.404], ["O", 0.2547, 0.9602, 0.2256], ["O", 0.8591, 0.0177, 0.7383], ["O", 0.1142, 0.2811, 0.5325], ["Zn", 0.6564, 0.2355, 0.3462], ["O", 0.2255, 0.6832, 0.4165], ["H", 0.4166, 0.8144, 0.2141], ["H", 0.3181, 0.5245, 0.2122], ["H", 0.5614, 0.1338, 0.2658], ["H", 0.6141, 0.1744, 0.1775], ["H", 0.0353, 0.5474, 0.9062], ["H", 0.5618, 0.6179, 0.8421], ["H", 0.0898, 0.0921, 0.9238], ["H", 0.8228, 0.1239, 0.8806]]}, "structure_after_r2scan": {"lattice_angstrom": [[11.0, 0.0, 0.0], [-5.5, 9.526, 0.0], [0.0, 0.0, 26.402]], "sites_fractional": [["Mo", 0.061, 0.6221, 0.047], ["S", 0.7284, 0.2887, 0.9876], ["S", 0.7317, 0.2907, 0.1055], ["Mo", 0.2273, 0.9539, 0.0473], ["S", 0.8943, 0.6226, 0.9879], ["S", 0.8944, 0.6214, 0.1068], ["Mo", 0.0616, 0.1215, 0.0472], ["S", 0.7286, 0.7892, 0.9881], ["S", 0.7268, 0.7873, 0.1068], ["Mo", 0.2287, 0.4563, 0.0465], ["S", 0.8939, 0.1206, 0.9883], ["S", 0.8955, 0.122, 0.1065], ["Mo", 0.3948, 0.7893, 0.0467], ["S", 0.0615, 0.4556, 0.9878], ["S", 0.0621, 0.4555, 0.1059], ["Mo", 0.395, 0.29, 0.0467], ["S", 0.0604, 0.9519, 0.9891], ["S", 0.0615, 0.9551, 0.1067], ["Mo", 0.5613, 0.6223, 0.0468], ["S", 0.2287, 0.2891, 0.9878], ["S", 0.2283, 0.29, 0.1059], ["Mo", 0.7279, 0.9548, 0.0476], ["S", 0.3955, 0.6234, 0.9873], ["S", 0.3945, 0.6226, 0.1056], ["Mo", 0.5626, 0.1227, 0.0473], ["S", 0.2277, 0.7885, 0.9875], ["S", 0.2276, 0.7875, 0.1063], ["Mo", 0.7283, 0.4558, 0.0469], ["S", 0.3948, 0.1216, 0.9881], ["S", 0.3931, 0.1226, 0.1056], ["Mo", 0.8936, 0.7877, 0.048], ["S", 0.5619, 0.4559, 0.9874], ["S", 0.561, 0.4557, 0.1062], ["Mo", 0.8955, 0.2884, 0.0467], ["S", 0.5625, 0.9564, 0.988], ["S", 0.5611, 0.9553, 0.1066], ["O", 0.5886, 0.5104, 0.6525], ["Zn", 0.4895, 0.4581, 0.2395], ["Zn", 0.0646, 0.2194, 0.8343], ["O", 0.7261, 0.1738, 0.3984], ["Ga", 0.3765, 0.1545, 0.4789], ["Ga", 0.4177, 0.9821, 0.6064], ["O", 0.8022, 0.62, 0.3623], ["O", 0.4883, 0.6211, 0.8351], ["O", 0.8155, 0.3643, 0.2928], ["Zn", 0.2484, 0.9798, 0.3829], ["Ga", 0.091, 0.6424, 0.4579], ["Zn", 0.0188, 0.4039, 0.5383], ["Zn", 0.8935, 0.3825, 0.846], ["O", 0.1465, 0.1124, 0.801], ["Ga", 0.6026, 0.5256, 0.7189], ["Ga", 0.7883, 0.721, 0.2472], ["O", 0.4613, 0.1196, 0.7755], ["O", 0.9006, 0.8503, 0.2016], ["Ga", 0.8229, 0.4138, 0.7299], ["O", 0.9371, 0.4972, 0.4222], ["Zn", 0.9119, 0.5672, 0.3144], ["O", 0.5117, 0.1211, 0.2989], ["Zn", 0.3072, 0.4049, 0.572], ["Ga", 0.8662, 0.5821, 0.6192], ["O", 0.6908, 0.5332, 0.2259], ["O", 0.6886, 0.2848, 0.8477], ["Ga", 0.7692, 0.4986, 0.4192], ["Zn", 0.6144, 0.6306, 0.5929], ["O", 0.978, 0.3333, 0.6093], ["Zn", 0.6981, 0.3953, 0.5239], ["O", 0.2529, 0.8782, 0.7158], ["O", 0.5751, 0.7725, 0.5619], ["O", 0.8935, 0.5697, 0.6882], ["O", 0.2316, 0.9545, 0.5953], ["Zn", 0.0046, 0.8869, 0.4692], ["O", 0.2698, 0.6782, 0.7976], ["O", 0.0361, 0.0486, 0.6234], ["Zn", 0.3288, 0.1187, 0.8223], ["O", 0.3489, 0.8415, 0.5498], ["O", 0.4536, 0.4167, 0.3157], ["O", 0.8206, 0.8729, 0.4683], ["Zn", 0.3719, 0.1513, 0.1976], ["Ga", 0.0658, 0.7278, 0.7131], ["Zn", 0.7771, 0.2621, 0.6241], ["O", 0.4321, 0.5954, 0.2228], ["O", 0.1789, 0.0728, 0.4829], ["O", 0.0247, 0.565, 0.8738], ["Zn", 0.3626, 0.7792, 0.7067], ["Zn", 0.0717, 0.8891, 0.2279], ["O", 0.6239, 0.9859, 0.4864], ["Zn", 0.4089, 0.293, 0.3788], ["O", 0.0544, 0.6473, 0.6062], ["Ga", 0.7093, 0.8649, 0.7297], ["Ga", 0.3741, 0.4376, 0.811], ["Ga", 0.3696, 0.9468, 0.2763], ["Ga", 0.1689, 0.2361, 0.4706], ["O", 0.552, 0.867, 0.393], ["Zn", 0.2493, 0.2583, 0.2916], ["O", 0.7331, 0.4051, 0.597], ["O", 0.2668, 0.8611, 0.3306], ["O", 0.4297, 0.1371, 0.6506], ["Zn", 0.8943, 0.2905, 0.4385], ["O", 0.5371, 0.9243, 0.853], ["Ga", 0.2253, 0.6821, 0.3475], ["Zn", 0.5186, 0.337, 0.6114], ["O", 0.6135, 0.3691, 0.3818], ["Zn", 0.0347, 0.1338, 0.3656], ["O", 0.9168, 0.8789, 0.8109], ["O", 0.2183, 0.1191, 0.7081], ["Ga", 0.5671, 0.0211, 0.4248], ["Zn", 0.9253, 0.2215, 0.7192], ["O", 0.056, 0.7592, 0.4999], ["Ga", 0.1497, 0.4998, 0.762], ["O", 0.4169, 0.0602, 0.4275], ["Zn", 0.4823, 0.7061, 0.2866], ["Ga", 0.2189, 0.0889, 0.6324], ["O", 0.7757, 0.2492, 0.6972], ["Zn", 0.5203, 0.5178, 0.4786], ["O", 0.4131, 0.4359, 0.7412], ["Ga", 0.0317, 0.9983, 0.7467], ["O", 0.2062, 0.9292, 0.8568], ["Zn", 0.6568, 0.141, 0.5265], ["O", 0.1656, 0.6114, 0.7033], ["Zn", 0.0066, 0.3679, 0.3025], ["O", 0.1275, 0.3466, 0.7144], ["O", 0.1521, 0.5845, 0.5142], ["Ga", 0.3678, 0.0684, 0.7161], ["O", 0.9559, 0.7575, 0.2866], ["Ga", 0.4223, 0.6808, 0.4121], ["Ga", 0.7172, 0.9005, 0.5149], ["O", 0.0615, 0.836, 0.403], ["Ga", 0.8954, 0.874, 0.6408], ["O", 0.23, 0.1394, 0.354], ["Ga", 0.1569, 0.7798, 0.5575], ["O", 0.5779, 0.2128, 0.2054], ["Zn", 0.1466, 0.7362, 0.8312], ["O", 0.071, 0.2459, 0.3042], ["O", 0.8301, 0.3119, 0.507], ["Ga", 0.2681, 0.313, 0.698], ["O", 0.4645, 0.8595, 0.2511], ["O", 0.7251, 0.8632, 0.66], ["O", 0.328, 0.2783, 0.2246], ["O", 0.0414, 0.2388, 0.4267], ["O", 0.8069, 0.0096, 0.5705], ["O", 0.889, 0.2017, 0.8499], ["O", 0.3011, 0.2879, 0.6305], ["O", 0.5742, 0.6342, 0.4041], ["Ga", 0.6337, 0.919, 0.6127], ["O", 0.1974, 0.4069, 0.8155], ["O", 0.418, 0.626, 0.4798], ["O", 0.996, 0.6871, 0.7801], ["O", 0.9535, 0.4054, 0.7732], ["Zn", 0.1318, 0.5253, 0.6344], ["O", 0.0491, 0.0923, 0.8954], ["O", 0.7115, 0.7005, 0.7477], ["O", 0.5338, 0.8244, 0.7484], ["O", 0.7144, 0.5817, 0.846], ["O", 0.4992, 0.4576, 0.5536], ["O", 0.6595, 0.7068, 0.2951], ["O", 0.5118, 0.2046, 0.5272], ["Ga", 0.6228, 0.3974, 0.8274], ["O", 0.8833, 0.9415, 0.3589], ["Zn", 0.7221, 0.3852, 0.2365], ["O", 0.62, 0.0847, 0.5966], ["O", 0.4634, 0.8704, 0.6468], ["O", 0.359, 0.629, 0.3431], ["Ga", 0.6074, 0.5648, 0.3459], ["Zn", 0.9904, 0.1677, 0.5834], ["Ga", 0.8338, 0.6909, 0.7964], ["Ga", 0.4598, 0.7729, 0.8137], ["Zn", 0.5863, 0.0948, 0.8254], ["O", 0.9872, 0.8541, 0.6993], ["Ga", 0.3568, 0.6774, 0.5381], ["Ga", 0.0638, 0.9658, 0.8532], ["O", 0.0803, 0.5625, 0.3083], ["O", 0.6748, 0.4304, 0.7568], ["O", 0.3673, 0.3178, 0.452], ["Ga", 0.9409, 0.8153, 0.3529], ["O", 0.4312, 0.3225, 0.8402], ["O", 0.2988, 0.5646, 0.596], ["O", 0.7059, 0.5284, 0.4778], ["O", 0.8284, 0.7202, 0.5993], ["Zn", 0.7218, 0.8527, 0.4031], ["O", 0.2646, 0.9642, 0.225], ["O", 0.8829, 0.0343, 0.7382], ["O", 0.1334, 0.2923, 0.5323], ["Zn", 0.6679, 0.2489, 0.3453], ["O", 0.2443, 0.6944, 0.4167], ["H", 0.4394, 0.8235, 0.217], ["H", 0.3338, 0.5429, 0.2144], ["H", 0.5543, 0.1606, 0.266], ["H", 0.6097, 0.1553, 0.189], ["H", 0.0751, 0.5555, 0.9019], ["H", 0.5826, 0.6342, 0.8428], ["H", 0.1246, 0.1366, 0.9197], ["H", 0.8433, 0.1365, 0.8773]]}, "definitions": "The barrier for holes is the channel's valence edge less the insulator's, and that for electrons is the insulator's conduction edge less the channel's. By our own rule, the glass's valence edge passes over one filled level for every 20 anions, which in oxides usually puts it 0.2 to 0.7 eV under the highest, and with nitrogen can put it further. Its conduction edge passes over up to as many empty levels that are spread over fewer than ten atoms.", "run_times": ["r²SCAN and HSE06 on the channel in our DFT code, 2 runs (3 to 12 atoms): 8 to 30 s each on 16 vCPUs (AMD EPYC, Intel Xeon).", "melt, quench and vibrations of the glass with PET-MAD, 6 runs (135 atoms): 3,164 to 4,138 s each on 4 vCPUs (AMD EPYC).", "r²SCAN relaxation of the glass in our DFT code, 6 runs (135 atoms): 243 to 547 s each on 16 vCPUs (AMD EPYC, Intel Xeon).", "levels of the glass in our DFT code, once with HSE06 and twice with dielectric-dependent PBE0, 6 runs (135 atoms): 527 to 1,126 s each on 16 vCPUs (AMD EPYC, Intel Xeon).", "melt and quench of the film with PET-MAD, 16 runs (156 atoms): 2,494 to 3,147 s each on 4 vCPUs (AMD EPYC, Intel Xeon).", "relaxation of the sheet on the film with PET-MAD and D3, 16 runs (192 atoms): 494 to 1,355 s each on 4 vCPUs (AMD EPYC, Intel Xeon).", "r²SCAN+rVV10 relaxation of the stack in our DFT code, 16 runs (192 atoms): 72 to 145 s each on 16 vCPUs (AMD EPYC, Intel Xeon)."]}